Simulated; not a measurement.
{"formula": "Pt12In3Sn", "space_group": "P4/mmm", "property": "Mössbauer parameters", "of": {"nucleus": "119Sn"}, "method": {"name": "r²SCAN", "program": "dft", "known_error": "In our tests its isomer shifts missed 27 measured ones by 0.12 mm/s on average, and its splittings were typically a quarter off, and too large for tin(II)."}, "notes": ["The parameters are for atoms at rest. Velocities are for the γ ray of 23.87 keV. The splitting has the sign of eQVzz, for the excited level's tabulated quadrupole moment Q of −132 mb (Stone, IAEA, INDC(NDS)-0833, 2021).", "The isomer shift is against CaSnO₃ or SnO₂, from the density at the nucleus by a straight line that is fitted to the measured shifts of 27 sites. How well it ranks similar crystals hasn't been tested.", "Spin–orbit coupling is left out, which can move the gradients at and beside Pt, In and Sn. In our tests it moved some heavy elements' by next to nothing, and Bi's in Bi₂Se₃ by over half."], "caution": "Some of these results are doubtful; see the notes after them.", "structure": {"cell": {"a": 4.013, "c": 16.091}, "sites": [["Pt", "1a", 0, 0, 0], ["Pt", "1b", 0, 0, 0.5], ["Pt", "2g", 0, 0, 0.2503], ["Pt", "4i", 0, 0.5, 0.1247], ["Pt", "4i", 0, 0.5, 0.375], ["In", "1c", 0.5, 0.5, 0], ["In", "2h", 0.5, 0.5, 0.2487], ["Sn", "1d", 0.5, 0.5, 0.5]], "relaxed_in": "r²SCAN", "starting_structure": "a calculated one from the Alexandria database"}, "values": {"sites": {"Sn": {"isomer_shift_mm_per_s": 1.45, "quadrupole_splitting_mm_per_s": -0.02}}}, "ground_state": {"method": "r²SCAN", "program": "dft", "energy_above_hull_meV_per_atom": 2, "magnetic_order": "none"}, "notes_on_the_results": {"notes": ["At Sn, a coarser mesh of k-points changes the quadrupole splitting by 0.01 mm/s.", "So its gradient, in 10²¹ V/m², isn't given as a value: Vzz = +0.24 along c and η = 0.", "By Löwdin's projections, Sn's valence shell holds 1.45 s and 2.56 p electrons, of which the p orbital along the axis of Vzz holds 0.85 electrons, and the two across it 0.86 each on average. These counts move charge from anions to cations, so they compare only between sites with like neighbours, and to about 0.03 electron. In our tests an imbalance of under 0.2 electron followed the gradient poorly. In a few test crystals an s electron was worth about +3.6 mm/s of shift, and a p electron −0.4.", "The remaining notes are on the crystal's structure and ground state.", "Spin–orbit coupling takes the ground state's density of states at the Fermi level from 0.69 to 0.53 per eV per atom. So large a change may come from a sharp peak, and is then unreliable."]}, "run_times": {"this_property": ["r²SCAN single point with electric field gradients (16 atoms, 726 k-points): 25 s on 16 vCPUs (Intel Xeon).", "r²SCAN single point with electric field gradients (16 atoms, 324 k-points): 53 s on 4 vCPUs (Intel Xeon).", "r²SCAN single point (16 atoms, 864 k-points): 26 s on 16 vCPUs (AMD EPYC).", "Together these used 17 vCPU-minutes."]}}